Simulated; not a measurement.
{"material": "amorphous SiO₂/largely crystalline HfO₂ with an oxide layer of 75% Dy and 25% Lu", "family": "dipole layers between amorphous silica and largely crystalline hafnia", "design": {"dopant": "Dy", "codopant": "Lu", "share": 25}, "added_cations_1e14_per_cm2": {"Dy": 5.44, "Lu": 1.81}, "method": "Learned potentials made this structure. NEP89 quenched the two films, and PET-MAD relaxed them, and then, with every mass set to 25 u, melted the middle of the stack at 5000 K, held it at 3200 K for 4.5 ps, cooled it to 1400 K in 9 ps and then to 100 K, and relaxed it. r²SCAN in our DFT code at 500 eV (PAW, Γ point, dipole correction) then relaxed it for up to 12 steps, towards 0.12 eV/Å. Atoms tagged 0 stayed where the potentials put them, and those tagged 2 moved as one body. The undoped stacks' and crystalline oxides' values were calculated beforehand in our DFT code, with the same PAW files. A threshold shift is the vacuum step of a blank, which is the same stack with a layer of HfO₂, less this stack's. The learned potential is poor for open 4f shells, so it melted Y in place of Dy, and only the DFT relaxation tells the two apart. There Dy is trivalent, with its 4f electrons held in the core, so their levels are left out of the gap.", "check_against_measurements": "This method missed its check: for six elements, differences between mean shifts were 0.32 V off, where 0.25 was allowed and predicting no change gives 0.44. That supports a large change's direction, and not its size. The other quantities are unchecked. Measured with Dy alone, in other stacks: about −0.25 V from a 1 nm cap, of which an unknown share reached the interface (Van Elshocht et al., Journal of Vacuum Science and Technology B 27, 209, 2009). No measured shift was compared for Lu.", "limits": "There is no silicon channel, gate metal or fixed charge, and the layer was put at the interface by hand. The potentials have no explicit long-range electrostatics. PET-MAD's energies favour large dipoles more than r²SCAN's do, so it probably exaggerates differences between layers. The slab's free faces can set its gap. The melt's height is fixed by an assumed volume for each oxide, which the added thickness mostly repeats.", "note": "This is one small glass. Its step scatters from glass to glass by 0.6 to 1.2 V, depending on the layer, so only the mean of many is a prediction. A state's shares are as our DFT code divides it among the atoms, and another division would give other shares.", "caution": "Some of these results are doubtful; see the notes after them.", "zero_of_the_shifts": "The blank only adds HfO₂ to HfO₂, which should shift nothing, yet its vacuum step lies 0.26 ± 0.05 V from that of the stack with no layer, for an unknown cause. So the zero of these shifts is unsure by about that much, and those from the blank were mostly more negative than the measured ones.", "threshold_shift_of_all_cells_V": {"mean": -0.38, "standard_error": 0.07, "cells": 128, "mean_from_the_stack_with_no_layer": -0.116}, "r2SCAN": {"vacuum_step_hafnia_less_silica_eV": -2.05, "slab_gap_eV": 3.979, "highest_filled_state_shares": {"O": 0.87, "Si": 0.03, "Hf": 0.0, "Dy": 0.0, "Lu": 0.1}, "lowest_empty_state_shares": {"O": 0.5, "Si": 0.01, "Hf": 0.47, "Dy": 0.02, "Lu": 0.0}, "threshold_shift_V": 0.37, "largest_force_left_eV_per_angstrom": 0.294, "dopants": {"Dy": {"effective_coordination_number": 5.35, "oxygen_bond_angstrom": 2.267, "share_of_its_oxygens_on_Si": 0.43, "share_of_its_oxygens_on_Hf": 0.73}, "Lu": {"effective_coordination_number": 4.32, "oxygen_bond_angstrom": 2.11, "share_of_its_oxygens_on_Si": 0.89, "share_of_its_oxygens_on_Hf": 0.22}}, "Si_O_Si_bridges": 38, "oxygens_on_one_Si": 20, "O_O_bonds": 0}, "structure_from_the_learned_potentials": {"cell_angstrom": [10.5, 10.5, 29.0], "elements": "O O Si O O Si O Si Si O O O Si O O O O O O O O O O Si O O O O O Si Si O Si Si O O O O Si O O O O Si Si O Si Si Si O O Si Si O Si O O O Si O O O Si O Si O O Si O O O Si O O Hf O O O Hf O Hf O O O O O O Hf O O Hf O O O O O Hf O Hf O Hf O Hf O Hf Hf O Hf Hf Hf O Hf O O Hf O O Hf O Hf O Hf O O O O O O O O Hf Hf O Hf O O O O Hf O Hf O O O O Dy O O O O O Dy Dy O Lu O O Dy Dy O Lu O Dy O", "tags": "10111001000001111011110001100110010111100010001010000010110100100001101012122121121112211211112112221122221222212121212211221221111211122221121211111111111111111111", "positions_angstrom": [[6.862, 10.355, 13.2], [4.267, 9.809, 8.655], [2.668, 1.127, 11.743], [1.726, 5.449, 14.117], [4.325, 5.278, 13.799], [1.011, 0.326, 6.608], [6.202, 9.382, 6.734], [7.892, 0.125, 11.905], [4.406, 6.244, 7.076], [1.91, 1.123, 5.506], [3.037, 5.492, 7.467], [6.726, 3.792, 5.047], [10.164, 8.204, 6.495], [1.218, 6.659, 9.751], [4.863, 3.345, 15.916], [1.802, 0.18, 12.764], [8.133, 3.487, 11.564], [7.624, 4.59, 7.465], [2.0, 9.049, 10.126], [9.301, 0.684, 12.378], [4.108, 1.404, 12.386], [2.884, 0.873, 10.162], [8.337, 10.475, 7.725], [10.288, 6.881, 9.036], [7.386, 8.302, 8.773], [2.0, 3.878, 9.267], [8.025, 9.186, 11.182], [5.408, 3.419, 7.328], [9.9, 5.67, 8.03], [1.9, 7.624, 10.88], [6.425, 9.053, 14.151], [10.489, 1.35, 7.313], [3.357, 1.663, 6.033], [1.686, 3.886, 10.856], [8.288, 2.269, 6.393], [0.356, 4.62, 11.271], [3.361, 7.2, 11.3], [9.651, 3.5, 13.683], [7.755, 7.856, 10.282], [9.252, 4.658, 5.543], [2.946, 2.609, 7.314], [0.332, 9.541, 5.882], [5.442, 8.008, 13.476], [2.288, 4.052, 7.642], [7.985, 3.82, 6.075], [8.599, 2.178, 9.029], [7.628, 2.606, 10.3], [4.647, 9.438, 7.114], [2.756, 10.104, 9.194], [0.233, 6.815, 5.86], [1.908, 10.267, 7.832], [6.268, 4.406, 8.318], [8.918, 1.454, 7.631], [4.84, 5.424, 5.71], [2.888, 4.545, 13.44], [10.433, 8.205, 8.109], [8.133, 5.447, 13.453], [6.472, 3.615, 9.699], [7.622, 9.087, 7.388], [9.186, 7.054, 10.208], [4.16, 0.255, 6.261], [5.475, 5.844, 8.285], [9.599, 4.274, 18.006], [4.175, 7.852, 6.867], [10.364, 5.351, 6.498], [8.543, 8.26, 6.335], [1.026, 4.237, 6.641], [8.142, 3.82, 13.175], [5.452, 9.965, 15.156], [4.233, 2.712, 5.117], [7.107, 1.2, 10.939], [5.255, 3.833, 5.732], [7.938, 0.554, 19.583], [6.692, 0.818, 23.893], [7.003, 2.379, 19.843], [6.695, 4.318, 23.903], [1.441, 0.816, 23.894], [8.322, 4.184, 19.103], [2.736, 9.559, 23.524], [10.238, 7.061, 15.015], [4.118, 7.23, 18.589], [9.462, 2.566, 22.134], [5.524, 0.937, 20.312], [9.005, 4.448, 16.516], [5.957, 2.744, 18.23], [9.134, 7.818, 23.946], [6.74, 6.065, 21.941], [4.384, 4.018, 18.794], [5.617, 4.118, 20.33], [6.737, 9.568, 21.936], [1.242, 6.212, 19.748], [0.204, 0.821, 20.293], [4.126, 7.3, 16.484], [5.397, 7.742, 20.173], [6.741, 2.575, 21.939], [5.372, 5.659, 18.072], [4.742, 5.453, 15.776], [1.489, 6.062, 21.941], [2.739, 2.562, 23.527], [6.693, 7.819, 23.895], [6.266, 9.643, 19.741], [2.204, 8.7, 15.499], [7.988, 9.565, 23.52], [4.209, 9.561, 22.134], [0.075, 0.816, 22.42], [7.989, 2.564, 23.524], [4.772, 9.263, 18.178], [7.989, 6.065, 23.526], [2.738, 6.06, 23.529], [0.074, 7.815, 22.42], [3.882, 7.812, 23.951], [3.892, 9.483, 16.284], [3.887, 4.31, 23.953], [2.138, 7.469, 18.35], [5.323, 7.812, 22.424], [0.082, 7.824, 20.264], [4.211, 6.063, 22.141], [9.601, 9.614, 19.657], [1.44, 7.812, 23.896], [0.078, 4.316, 22.424], [3.207, 5.542, 19.599], [2.715, 2.77, 16.208], [9.133, 0.813, 23.945], [9.46, 9.566, 22.128], [2.874, 3.08, 14.165], [3.881, 0.807, 23.947], [1.491, 2.572, 21.94], [8.132, 6.821, 17.593], [0.491, 4.32, 20.331], [10.238, 0.139, 14.892], [8.311, 6.582, 15.696], [5.328, 4.315, 22.428], [2.942, 4.479, 11.804], [1.134, 2.522, 19.777], [2.756, 2.695, 18.571], [4.214, 2.565, 22.14], [1.487, 9.563, 21.937], [9.137, 4.313, 23.947], [5.323, 0.813, 22.421], [10.219, 9.973, 17.879], [9.973, 1.009, 16.633], [1.444, 4.315, 23.902], [7.905, 8.481, 19.644], [9.461, 6.065, 22.137], [0.879, 7.676, 12.176], [7.12, 3.277, 16.292], [6.645, 5.436, 15.653], [3.489, 0.921, 16.066], [1.575, 2.393, 11.62], [8.138, 1.466, 16.54], [2.945, 4.805, 16.749], [0.771, 9.057, 13.909], [10.304, 5.788, 12.921], [0.227, 5.498, 18.096], [5.08, 6.566, 12.098], [7.612, 8.31, 14.939], [0.867, 2.296, 15.822], [5.156, 1.607, 14.131], [7.28, 6.268, 19.467], [10.319, 2.773, 18.231], [0.254, 1.745, 13.466], [6.665, 6.901, 10.894], [1.534, 6.606, 16.259], [6.979, 2.969, 13.974]]}, "structure_after_r2SCAN": {"cell_angstrom": [10.5, 10.5, 29.0], "elements": "O O Si O O Si O Si Si O O O Si O O O O O O O O O O Si O O O O O Si Si O Si Si O O O O Si O O O O Si Si O Si Si Si O O Si Si O Si O O O Si O O O Si O Si O O Si O O O Si O O Hf O O O Hf O Hf O O O O O O Hf O O Hf O O O O O Hf O Hf O Hf O Hf O Hf Hf O Hf Hf Hf O Hf O O Hf O O Hf O Hf O Hf O O O O O O O O Hf Hf O Hf O O O O Hf O Hf O O O O Dy O O O O O Dy Dy O Lu O O Dy Dy O Lu O Dy O", "tags": "10111001000001111011110001100110010111100010001010000010110100100001101012122121121112211211112112221122221222212121212211221221111211122221121211111111111111111111", "positions_angstrom": [[6.946, 10.52, 13.147], [4.267, 9.809, 8.655], [2.759, 1.159, 11.672], [1.727, 5.388, 13.996], [4.339, 5.581, 13.736], [1.011, 0.326, 6.608], [6.202, 9.382, 6.734], [7.862, 0.112, 11.761], [4.406, 6.244, 7.076], [1.91, 1.123, 5.506], [3.037, 5.492, 7.467], [6.726, 3.792, 5.047], [10.164, 8.204, 6.495], [1.234, 6.659, 9.725], [4.959, 3.806, 16.268], [1.842, 0.247, 12.658], [8.161, 3.429, 11.505], [7.624, 4.59, 7.465], [1.948, 9.125, 10.104], [9.34, 0.626, 12.048], [4.219, 1.35, 12.265], [2.886, 0.939, 10.084], [8.337, 10.475, 7.725], [10.288, 6.881, 9.036], [7.386, 8.302, 8.773], [2.033, 3.895, 9.258], [7.869, 9.099, 11.209], [5.408, 3.419, 7.328], [9.9, 5.67, 8.03], [1.949, 7.671, 10.789], [6.468, 9.173, 13.996], [10.489, 1.35, 7.313], [3.357, 1.663, 6.033], [1.783, 3.955, 10.838], [8.288, 2.269, 6.393], [0.399, 4.568, 11.277], [3.452, 7.289, 11.062], [9.518, 3.46, 13.719], [7.755, 7.792, 10.251], [9.252, 4.658, 5.543], [2.946, 2.609, 7.314], [0.332, 9.541, 5.882], [5.575, 8.146, 13.202], [2.288, 4.052, 7.642], [7.985, 3.82, 6.075], [8.599, 2.178, 9.029], [7.593, 2.586, 10.249], [4.647, 9.438, 7.114], [2.761, 10.135, 9.172], [0.233, 6.815, 5.86], [1.908, 10.267, 7.832], [6.268, 4.406, 8.318], [8.918, 1.454, 7.631], [4.84, 5.424, 5.71], [3.022, 4.675, 13.363], [10.433, 8.205, 8.109], [8.21, 5.543, 13.243], [6.438, 3.604, 9.694], [7.622, 9.087, 7.388], [9.238, 7.087, 10.244], [4.16, 0.255, 6.261], [5.475, 5.844, 8.285], [9.79, 4.538, 17.806], [4.175, 7.852, 6.867], [10.364, 5.351, 6.498], [8.543, 8.26, 6.335], [1.026, 4.237, 6.641], [8.108, 3.917, 13.066], [5.428, 10.025, 14.975], [4.233, 2.712, 5.117], [7.041, 1.169, 10.822], [5.255, 3.833, 5.732], [8.189, 0.807, 19.393], [6.931, 1.099, 23.654], [7.315, 2.648, 19.653], [6.934, 4.598, 23.664], [1.68, 1.097, 23.654], [8.557, 4.441, 18.932], [2.975, 9.839, 23.285], [10.337, 7.233, 14.831], [4.289, 7.495, 18.443], [9.701, 2.847, 21.895], [5.775, 1.212, 20.099], [9.147, 4.701, 16.335], [6.274, 2.916, 18.064], [9.372, 8.099, 23.706], [6.979, 6.345, 21.702], [4.682, 4.212, 18.464], [5.883, 4.404, 20.066], [6.976, 9.849, 21.697], [1.46, 6.461, 19.529], [0.427, 1.096, 20.054], [4.254, 7.604, 16.349], [5.608, 8.021, 19.982], [6.98, 2.855, 21.7], [5.57, 5.983, 17.885], [4.865, 5.787, 15.686], [1.728, 6.343, 21.702], [2.978, 2.843, 23.288], [6.932, 8.1, 23.655], [6.486, 9.923, 19.504], [2.252, 8.954, 15.388], [8.227, 9.845, 23.28], [4.448, 9.841, 21.895], [0.314, 1.097, 22.18], [8.228, 2.845, 23.284], [4.917, 9.542, 18.026], [8.228, 6.346, 23.287], [2.976, 6.34, 23.29], [0.313, 8.096, 22.181], [4.121, 8.093, 23.712], [3.924, 9.743, 16.2], [4.126, 4.591, 23.714], [2.311, 7.774, 18.186], [5.562, 8.093, 22.184], [0.294, 8.089, 20.046], [4.45, 6.343, 21.901], [9.807, 9.862, 19.43], [1.679, 8.092, 23.657], [0.316, 4.596, 22.185], [3.397, 5.761, 19.327], [2.823, 3.036, 16.079], [9.372, 1.093, 23.706], [9.699, 9.847, 21.889], [3.338, 3.252, 14.094], [4.12, 1.088, 23.708], [1.73, 2.853, 21.701], [8.304, 7.051, 17.429], [0.699, 4.574, 20.103], [10.222, 0.31, 14.657], [8.419, 6.776, 15.556], [5.567, 4.595, 22.188], [3.052, 4.608, 11.722], [1.35, 2.787, 19.539], [2.97, 2.954, 18.34], [4.452, 2.845, 21.901], [1.726, 9.844, 21.698], [9.375, 4.594, 23.708], [5.561, 1.093, 22.182], [10.421, 10.221, 17.648], [10.115, 1.227, 16.379], [1.683, 4.596, 23.663], [8.107, 8.733, 19.417], [9.7, 6.346, 21.898], [1.007, 7.698, 12.134], [7.266, 3.52, 16.102], [6.763, 5.673, 15.437], [3.736, 1.224, 15.914], [1.747, 2.486, 11.635], [8.289, 1.708, 16.385], [2.946, 5.126, 16.464], [0.808, 9.175, 13.789], [10.372, 5.868, 12.828], [0.396, 5.779, 17.888], [5.119, 6.613, 11.939], [7.657, 8.481, 14.814], [1.062, 2.429, 15.554], [5.204, 1.655, 14.01], [7.418, 6.503, 19.291], [10.554, 3.059, 17.98], [0.158, 1.811, 13.142], [6.732, 6.716, 10.738], [1.625, 6.847, 16.124], [6.848, 3.193, 13.864]]}, "notes_on_the_results": {"known_limit": "Where our DFT code holds a lanthanide's 4f shell in the core, it uses pslibrary's PAW files with an added f projector. That projector was set by agreement with VASP, so a repeat in VASP isn't wholly independent. "}, "run_times": ["melt and quench of 2 cells with the learned potential PET-MAD, 64 runs (164 atoms): 1,991 to 6,834 s each on 4 vCPUs (AMD EPYC, Intel Xeon).", "r²SCAN relaxation in our DFT code, 128 runs (164 atoms): 151 to 884 s each on 16 vCPUs (AMD EPYC, Intel Xeon).", "HSE06 single point in our DFT code, 4 runs (164 atoms): 485 to 964 s each on 16 vCPUs (AMD EPYC, Intel Xeon)."]}